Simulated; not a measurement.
{"formula": "CaAl2Si2O7(OH)2·H2O", "space_group": "Cmcm", "property": "relaxed structure and ground state", "method": {"name": "revPBE", "program": "dft", "in_general": "The crystal is relaxed with density functional theory in a plane-wave PAW code, using revPBE, a GGA functional, with spin. DFT starts from a learned potential's guess (PET-MAD or PET-OMat) where that lies near the starting structure, and from the starting structure too where the guess goes far. A few collinear magnetic orders are tried wherever a moment survives, and the relaxation keeps the starting symmetry unless such an order lowers it. All this is at 0 K, for perfectly ordered crystals, without zero-point energy, spin–orbit coupling, a Hubbard U or long-range dispersion forces."}, "values": {"volume_Å3_per_atom": 9.41, "density_g_per_cm3": 2.92, "formation_energy_eV_per_atom": -2.187, "band_gap_eV": 5.11, "least_direct_gap_eV": 5.11, "magnetic_order": "none"}, "structure": {"cell": {"a": 5.952, "b": 9.011, "c": 13.338}, "sites": [["Ca", "4c", 0, 0.163, 0.25], ["Al", "8d", 0.25, 0.25, 0], ["H", "8f", 0, 0.0385, 0.5623], ["H", "8f", 0, 0.1623, 0.6888], ["Si", "8f", 0, 0.4819, 0.6323], ["O", "4c", 0, 0.4528, 0.25], ["O", "4c", 0, 0.898, 0.25], ["O", "8f", 0, 0.1453, 0.5521], ["O", "8f", 0, 0.3601, 0.0664], ["O", "16h", 0.2279, 0.3826, 0.6146]], "relaxed_in": "revPBE", "starting_structure": "a measured one from the Crystallography Open Database", "before_relaxation": {"space_group": "Cmcm", "cell": {"a": 5.85, "b": 8.79, "c": 13.122}, "sites": [["Ca", "4c", 0, 0.1667, 0.25], ["Al", "8d", 0.25, 0.25, 0], ["H", "8f", 0, 0.0383, 0.561], ["H", "8f", 0, 0.1623, 0.6886], ["Si", "8f", 0, 0.4807, 0.6328], ["O", "4c", 0, 0.4504, 0.25], ["O", "4c", 0, 0.8899, 0.25], ["O", "8f", 0, 0.1382, 0.5477], ["O", "8f", 0, 0.3629, 0.0648], ["O", "16h", 0.2273, 0.3785, 0.617]]}}, "measured": ["Measured at 295 K: a = 5.850 Å, b = 8.790 Å and c = 13.122 Å (Kolesov et al., European Journal of Mineralogy, 2007; COD 9010839). The relaxed volume is 6.0% larger. In the measured cell, the relaxed fractional coordinates put every atom within 0.09 Å of its measured place."], "notes_on_the_results": {"notes": ["Relaxed CaAl₂Si₂O₇(OH)₂·H₂O: space group Cmcm, 38 atoms in the primitive cell, 9.41 Å³ per atom, 2.92 g/cm³", "Neighbours: Ca has 8 O (6 at 2.39 to 2.61 and 2 at 3.02 Å) [2 more O at 3.53 Å]. Al has 6 O (2 at 1.89, 2 at 1.94 and 2 at 2.00 Å) [AlO₆ octahedron, angles 80 to 100°]. H1 has 1 O at 0.97 Å, and faces 1 O at 2.25 Å (O–H···O 129°). H2 has 1 O at 0.98 Å, and faces 1 O at 1.83 Å (O–H···O 142°). Si has 4 O (2 at 1.64, 1 at 1.67 and 1 at 1.68 Å) [SiO₄ tetrahedron, angles 101 to 113°]. O1 has 2 Si at 1.68 Å (139° apart) and 1 Ca at 2.61 Å. O2 has 2 H at 0.98 Å (113° apart) and 1 Ca at 2.39 Å. O3 has 1 H at 0.97 Å and 2 Al at 1.89 Å (Al–O–Al 104°). O4 has 1 Si at 1.67 Å, 2 Al at 2.00 Å and 1 Ca at 3.02 Å. O5 has 1 Si at 1.64 Å, 1 Al at 1.94 Å (Si–O–Al 120°) and 1 Ca at 2.46 Å. The shortest Al–Al distance is 2.98 Å, Al–Si 3.11 Å, Si–Si 3.14 Å, Ca–Si 3.56 Å and Ca–Al 3.73 Å.", "Formation energy: −2.187 eV per atom, from fcc Ca (space group Fm-3m), fcc Al (space group Fm-3m), H₂ molecules, Si (space group Fd-3m) and O₂ molecules.", "Magnetism: no moments survive from a start with parallel spins.", "Band gap (revPBE): 5.11 eV, direct, at Γ."]}, "run_times": {"this_calculation": ["The learned potential PET-MAD, first guess at the structure, which DFT may not use (38 atoms): 12 s on 4 vCPUs (Intel Xeon).", "revPBE single point (38 atoms, 30 k-points, spin-polarised): 13 s on 4 vCPUs (AMD EPYC).", "revPBE single point (38 atoms, 147 k-points): 6 s on 16 vCPUs (AMD EPYC).", "revPBE relaxation (38 atoms, 30 k-points, 7 steps): 10 s on 16 vCPUs (AMD EPYC).", "revPBE single point with band energies (38 atoms, 24 k-points, bands at 60 k-points): 11 s on 16 vCPUs (AMD EPYC).", "revPBE single point with band energies (38 atoms, 24 k-points, bands at 5 k-points): 9 s on 4 vCPUs (AMD EPYC).", "Together these used 9.5 vCPU-minutes."]}}